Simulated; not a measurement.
{"formula": "CaLa5Ir4", "space_group": "C2/m", "property": "orbital make-up of the electronic states", "method": {"name": "r²SCAN, with Löwdin's projections of the states", "program": "our DFT code", "known_error": "In our tests on 61 crystals, our DFT code and VASP agreed within 0.05 eV on a centre and 1 point on a share nine times in ten, but another choice of orbitals often changes a share by 10 to 60% of itself, and typically moves a centre by 0.1 eV, or by 0.3 for an early metal's d and 0.7 for a metal's p."}, "notes": ["Our DFT code projects the states on free atoms' orbitals, made orthogonal by Löwdin's method, and our own script averages over energy, so counts and shares are approximate.", "A shell's centre is the mean energy of the middle 80% of its filled states, over all its element's atoms, and its marks are the means around their 10% and 90% points. Its count includes its share of the bonds, so a formally empty shell has one too.", "Energies are from the Fermi level, and states are counted down to −12 eV, or −17 for La 5d. A shell may have gaps between its marks, so its centre is a mean and needn't be a level. Weight in a distant band can pull a mark far out, and the centre too.", "Densities of states are of both spins, and are converged to about 5%, except beside narrow peaks and in dips. Those at the Fermi level are averaged over about 0.1 eV, so beside a steep edge they take in its tail.", "The rest of the states lies in shells that aren't named, such as most elements' outer s, or in no orbital, as between the atoms. Most metals' empty p shells aren't projected on, so their neighbours' counts and shares take in part of that weight.", "The empty d shell of Ca is projected on for the shares, and not for the counts.", "The d shells of Ca and La are wide enough to take in part of the neighbours' states, so their weight in the filled states and at the Fermi level can be too high.", "The f shell of La is empty in the free atom, so its count is mixed in from other states, and its weight in the filled states and at the Fermi level depends much on the projection.", "These states are calculated without spin–orbit coupling, which would split Ir 5d."], "structure": {"cell": {"a": 14.818, "b": 5.084, "c": 7.133, "beta": 95.66}, "sites": [["Ca", "2a", 0, 0, 0], ["La", "2c", 0, 0, 0.5], ["La", "4i", 0.3321, 0, 0.467], ["La", "4i", 0.3408, 0, 0.9711], ["Ir", "4i", 0.1709, 0, 0.7537], ["Ir", "4i", 0.4871, 0, 0.7314]], "relaxed_in": "r²SCAN", "starting_structure": "a calculated one from the Alexandria database"}, "values": {"filled_shells": {"La 5d": {"electrons_per_atom": 2.2, "centre_eV": -2.38, "lower_mark_eV": -3.9, "upper_mark_eV": -0.4}, "La 4f": {"electrons_per_atom": 0.2, "centre_eV": -2.09, "lower_mark_eV": -3.2, "upper_mark_eV": -0.6}, "Ir 5d": {"electrons_per_atom": 8.1, "centre_eV": -2.37, "lower_mark_eV": -3.2, "upper_mark_eV": -1.6}}, "states_at_the_fermi_level_per_eV_per_atom": 0.46, "mean_states_per_eV_per_atom_in_ranges_from_the_fermi_level": {"−1.5 to 0 eV": 0.42, "−0.3 to 0 eV": 0.48, "0 to 0.3 eV": 0.51, "0 to 1.5 eV": 0.82}, "shares_at_the_fermi_level_percent": {"La 5d": 53, "Ir 5d": 14, "La 4f": 5, "Ca 3d": 5, "the rest": 23}, "states_at_the_fermi_level_per_eV_per_atom_of_its_element": {"Ca 3d": 0.21, "La 5d": 0.48, "La 4f": 0.044, "Ir 5d": 0.17}}, "ground_state": {"method": "r²SCAN", "program": "our DFT code", "energy_above_hull_meV_per_atom": 36, "magnetic_order": "none"}, "notes_on_the_results": {"notes": ["Within 1.5 eV of the Fermi level the density of states, per eV and atom and averaged over about 0.1 eV, is highest (1.26) at +1.30 eV. Within 1.5 eV of the Fermi level it is lowest (0.18) at −1.30 eV."]}, "run_times": {"this_property": ["Our DFT code, r²SCAN single point with density of states, 2 runs (10 atoms, 320 k-points, 1,960-point k-mesh for the density of states): 82 to 83 s each on 16 vCPUs (AMD EPYC).", "Of these, the runs added for the analysis of the shells (methods run: r²SCAN) used 22 vCPU-minutes.", "Of these, the runs added for the analysis of the Fermi level (methods run: r²SCAN) used 22 vCPU-minutes.", "A calculation may also rest on runs that weren't added for it."]}}